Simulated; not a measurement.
{"step": "CH3CH(CH3)CH3* → CH3CH(CH2)CH3* + H*", "abbreviations": {"CH3CH(CH2)CH3": "isobutyl, C4H9"}, "face": "D0₂₃-ZrAl₃(110)", "about": "Part of a network of reactions for the thermal atomic layer deposition of ZrAl3 on itself. The slab was cut from the crystal at rev-vdW-DF2's lattice (a = 4.007, c = 17.296 Å), and is 8.6 Å thick, with its lowest 57% of atoms held and Al outermost. In rev-vdW-DF2 it had the lowest surface energy of 26 endings of 5 low-index faces that aren't polar, each in its smallest cell, at chemical potentials midway between those of the film's equilibria with its two neighbouring solids. In rev-vdW-DF2's tests of this slab with Cl, CO and an adatom, a finer k-mesh than the energies' moved an energy of adsorption by up to 0.03 eV (1.9%), a wider cell (where the site was the same) by 0.01 eV (0.7%), and more held layers by 0.05 eV (3.6%), where the percentages are of those energies' mean size. The film is taken to be this form of the crystal, though it may grow in another, or be amorphous.", "method": "Plane-wave PAW DFT in our DFT code. rev-vdW-DF2 made the structures and vibrations, from starts that learned potentials proposed, and r²SCAN+rVV10, optB88-vdW and RPBE are single points on those structures. optB88-vdW is close kin to rev-vdW-DF2, so their agreement shows little, and RPBE has no dispersion, so it binds large fragments too weakly. A star marks what is adsorbed. Each fragment is alone in its cell on a clean face, where a film that grows is crowded and rough. Energies are electronic, with no zero-point energy unless they say so. The slab is Al66Zr18, with its lowest 48 atoms held, in a cell of 1.47 nm² by 27.5 Å, with a dipole correction. Its k-mesh is 2×2 shifted for structures and 3×3 shifted for energies, which are extrapolated from a Gaussian smearing of 0.2 eV. Each energy had a search for lower electronic states. rev-vdW-DF2's also tested for a magnet, and the other methods have spin only where it found one. Wavenumbers are with the slab held still, so by the reduced mass the stretch of a bond to one of its atoms is too low, by up to about half where that atom is much the lighter. Reactants and products are each at their lowest found, and apart, from runs that aren't among those timed here. Free molecules and solids were relaxed in rev-vdW-DF2 too, in cells and meshes of their own, and each method has one cutoff for them and the slab. Atoms count as bonded within 1.22 times the sum of their covalent radii plus 0.1 Å, and hollows of different stacking aren't told apart.", "search": "The learned potential PET-MAD began 18 scans and 40 guesses with the bonds half made, and refined the lowest, which it also tried at 24 other places. Another learned potential climbed from 32 copies of the lowest tops. DFT tried 4 of the lowest paths, and a lower one may exist. Moves between sites and conformers are taken to be faster than the step. One calculator jumped between all these structures, which is the likely cause of any warning on its trajectory's energy.", "known_errors": ["Against 15 barriers of small molecules on Ru, Rh, Ir and NiAl, derived from measurements (three are those of functionals that match molecular beams, one of them RPBE), the mean absolute error was 0.41 eV (46% of the mean size) in rev-vdW-DF2, 0.50 (55%) in r²SCAN+rVV10, 0.35 (39%) in optB88-vdW and 0.16 (18%) in RPBE. On average rev-vdW-DF2 put the 7 from the gas 0.56 eV (77%) too low, the 5 splittings on the surface 0.29 eV (31%) too low and the 3 recombinations 0.28 eV (22%) too high. In rev-vdW-DF2, 29 differences between them of over 0.2 eV (0.87 on average) were 58% off, and 86% had the right sign. So rev-vdW-DF2 missed our pass mark (0.2 eV and 25%, with differences under 50% off and 85% right in sign). RPBE met it. Trends between faces are barely tested. No measured case had a halogen, a precursor or a large ligand, or was on Mo or a silicide.", "A random 162 steps were searched again on PET-MAD alone, about three times as hard and from another seed. In rev-vdW-DF2 its top was over 0.1 eV lower (about 14% of a typical barrier) in 24, and that much higher in 11. Only 10 of the lower ones were converged saddles that lead to the products, and those were at most 0.5 eV lower.", "As a test of the program alone, VASP made r²SCAN+rVV10 single points on the same structures for 1099 steps of smaller fragments without spin. Its barriers differed from our DFT code's by a mean 0.004 eV (0.6% of their mean size), and by at most 0.03."], "outcome": "The top is a saddle that was converged on DFT's forces, with a negative curvature along its mode. DFT relaxations from its two sides gave the structures before and after it. Those could stop at 0.05 eV/Å, so either may be a shelf and no true minimum.", "top_above_the_reactants_eV": {"rev-vdW-DF2": 1.41, "r²SCAN+rVV10": 1.43, "optB88-vdW": 1.46, "RPBE": 1.56, "range": "0.15 eV, 10% of their mean size (0.05 eV without RPBE)"}, "top_above_the_free_molecule_eV": {"rev-vdW-DF2": 1.05, "r²SCAN+rVV10": 1.09, "optB88-vdW": 1.03, "RPBE": 1.7, "range": "0.67 eV, 55% of their mean size (0.06 eV without RPBE)", "signs": "agree"}, "reaction_energy_eV": {"rev-vdW-DF2": 0.19, "r²SCAN+rVV10": 0.19, "optB88-vdW": 0.19, "RPBE": 0.38, "range": "0.19 eV, 80% of their mean size (0.00 eV without RPBE)", "signs": "agree"}, "rates": {"about": "By transition-state theory, at kT/h over the highest in free energy of the top and the two sides, with no tunnelling, diffusion or count of equivalent paths. Where two fragments meet, a constant is per site, and is to be multiplied by both coverages. The adsorbate's atoms vibrate harmonically on a rigid slab, with imaginary modes and those under 50 cm⁻¹ raised to that, which understates the entropy of what is loosely bound.", "°C": [200, 300, 400], "forward": {"rev-vdW-DF2_zero_point_change_to_the_top_eV": -0.18, "rev-vdW-DF2_prefactor_over_the_top_at_300_°C_per_s": "4.3e+11", "log10_rate_constant_per_s": {"rev-vdW-DF2": [-1.5, 0.8, 2.4], "r²SCAN+rVV10": [-1.8, 0.6, 2.3], "optB88-vdW": [-2.1, 0.3, 2.0], "RPBE": [-3.1, -0.5, 1.3], "range": [1.6, 1.3, 1.1], "range_without_RPBE": [0.6, 0.5, 0.4]}}, "backward": {"rev-vdW-DF2_zero_point_change_to_the_top_eV": -0.01, "rev-vdW-DF2_prefactor_over_the_top_at_300_°C_per_s": "7.6e+12", "log10_rate_constant_per_s": {"rev-vdW-DF2": [-0.1, 2.2, 3.8], "r²SCAN+rVV10": [-0.3, 2.0, 3.7], "optB88-vdW": [-0.7, 1.7, 3.4], "RPBE": [0.4, 2.6, 4.1], "range": [1.1, 0.9, 0.7], "range_without_RPBE": [0.6, 0.5, 0.4]}}, "from_the_gas": {"about": "Of an ideal gas that is trapped at every collision, and then either leaves or takes this step, on 15 sites a nm².", "collisions_per_site_and_s_at_10_Pa": [11000.0, 9600.0, 8900.0], "log10_chance_per_collision": {"rev-vdW-DF2": [-13.3, -11.4, -10.1], "r²SCAN+rVV10": [-13.7, -11.7, -10.4], "optB88-vdW": [-13.0, -11.2, -9.9], "RPBE": [-20.1, -17.1, -14.9], "range": [7.1, 5.9, 5.0], "range_without_RPBE": [0.7, 0.5, 0.5]}}}, "in_rev-vdW-DF2": {"apart": {"CH3CH(CH3)CH3*": "no bond to the slab", "CH3CH(CH2)CH3*": "C to 1 Al", "H*": "H to 2 Al"}, "along_the_path": {"before": {"eV_against_the_top_on_the_structures_mesh": -1.41, "parting_C7–H10_Å": 1.1, "bonded": "no bond to the slab"}, "top": {"eV_against_the_top_on_the_structures_mesh": 0.0, "parting_C7–H10_Å": 1.61, "bonded": "C to 1 Al; H to 2 Al"}, "after": {"eV_against_the_top_on_the_structures_mesh": -0.84, "parting_C7–H10_Å": 2.57, "bonded": "C to 1 Al; H to 2 Al"}}, "at_the_top": {"bonds_to_the_slab_Å": {"C7–Al(s)": [2.22], "H10–Al(s)": [1.76, 1.99]}, "own_bonds_Å": {"C1–C5": 1.53, "C5–C7": 1.53, "C5–C11": 1.53}, "bader_charge_e": -0.91, "bader_charges_e": {"C1": 0.02, "C5": 0.08, "C7": -0.42, "C11": 0.01}, "work_function_eV": {"clean": 4.21, "with_it": 4.03}, "largest_move_of_a_slab_atom_Å": 0.14, "wavenumbers_cm-1": "1227i 20 34 65 116 154 215 236 275 369 389 458 635 706 804 898 926 937 960 1033 1108 1148 1168 1291 1311 1339 1344 1365 1426 1428 1441 1447 1450 2877 2900 2916 2928 2950 2975 2991 2997 3002", "structure_Å": "C1 0.00 0.00 4.34; H2 0.51 -0.87 4.78; H3 -1.08 -0.23 4.29; H4 0.14 0.85 5.02; C5 0.57 0.32 2.95; H6 0.41 -0.57 2.31; C7 -0.18 1.50 2.33; H8 0.02 2.43 2.90; H9 -1.28 1.38 2.34; H10 0.70 2.29 1.23; C11 2.07 0.59 3.02; H12 2.60 -0.26 3.46; H13 2.50 0.78 2.02; H14 2.28 1.48 3.64; Al(s) -0.27 1.32 0.12; Al(s) 1.79 3.39 -0.01"}}, "notes": ["In RPBE the reactant lies above the free molecule at this structure, so that method's rates here mean little.", "No barrier was sought between the gas and its adsorbed state."], "run_times": ["a search for a fragment's poses with the learned potential PET-MAD (98 atoms): 492 s on 16 vCPUs (Intel Xeon).", "a search for a step's saddles with the learned potential PET-MAD (98 atoms): 1,717 s on 16 vCPUs (Intel Xeon).", "rev-vdW-DF2 search for a saddle and its ends in our DFT code, with the learned potential PET-MAD choosing the steps, 2 runs (98 atoms): 876 to 1,810 s each on 16 vCPUs (AMD EPYC, Intel Xeon).", "rev-vdW-DF2 relaxation of a slab in our DFT code (84 atoms): 34 s on 16 vCPUs (Intel Xeon).", "rev-vdW-DF2 single point on a slab in our DFT code, with a search for lower electronic states, 3 runs (84 to 98 atoms): 20 to 542 s each on 16 vCPUs (AMD EPYC, Intel Xeon).", "r²SCAN+rVV10 single point on a slab in our DFT code, with a search for lower electronic states, 2 runs (84 to 98 atoms): 112 to 200 s each on 16 vCPUs (AMD EPYC, Intel Xeon).", "optB88-vdW single point on a slab in our DFT code, with a search for lower electronic states, 2 runs (84 to 98 atoms): 71 to 98 s each on 16 vCPUs (AMD EPYC, Intel Xeon).", "RPBE single point on a slab in our DFT code, with a search for lower electronic states, 2 runs (84 to 98 atoms): 30 to 113 s each on 16 vCPUs (AMD EPYC, Intel Xeon).", "searches for saddles and their ends with a learned potential, and not DFT (98 atoms): 29 s on one shared H100.", "rev-vdW-DF2 force constants of an adsorbate by finite differences in our DFT code, 3 runs (98 atoms): 412 to 806 s each on 16 vCPUs (AMD EPYC, Intel Xeon)."]}